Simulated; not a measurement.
{"formula": "Mn3GeC", "space_group": "Pm-3m", "property": "optical response and colour of a metal", "method": {"name": "r²SCAN", "program": "dft", "known_error": "In our tests on 21 metals, its reflectance near 633 nm missed the measured one by 4 percentage points in the median, but by 19 to 28 in copper, TiN and AuAl₂, and in an earlier test by 38 in VN."}, "notes": ["The spectrum is that of independent particles, without local fields or spin–orbit coupling. The free electrons' damping isn't calculated, but taken as 0.1 eV. The transitions between bands are smeared by 0.1 eV, and their lifetimes, which would smooth peaks and dips, are left out.", "A reflectance is a flat surface's at normal incidence, and the colour is that of its mirror reflection in daylight. They and ε are means over polarisations. The film is free-standing and has that mean ε, and the sunlight is AM1.5G. The sphere is far smaller than the wavelength, and a value for a range is a mean over photon energy.", "These are the figures of the magnetic order that is given, and can change much with that order. The plasma energy and colour can be far off if the moments are false. Its magnetic order, with its orbitals, has less symmetry than the structure, and so adds to any difference between polarisations. Domains, or warmth, would average that part out.", "The lowest plasmon is taken as the first energy at which ε₁ rises through zero with an ε₂ under 2, or under 5 if that zero is sharp. The strongest peak of energy loss can lie far higher. Over 8 eV ε₁ often grazes zero, so the plasmon can be many eV wide, and another zero could have counted. Its energy hasn't been tested against measurement.", "The remaining notes are on the crystal's structure and ground state.", "A real form can lie above another if it is made at high pressure or temperature. DFT can also misrank two forms, as r²SCAN puts rutile above anatase, and hcp Co above bcc.", "r²SCAN can give a metal moments that are too large, or that the real one lacks, and can choose the wrong order."], "caution": "The crystal's structure or ground state is in some doubt; see the notes after the results.", "values": {"unscreened_plasma_energy_of_free_electrons_eV": 2.8, "polarisation_of_plasmon_and_onset": "in the direction in which the crystal conducts best", "lowest_plasmon_eV": 16.73, "interband_onset_eV": null, "reflectance_percent": {"450 nm": 48, "550 nm": 52, "633 nm": 50, "650 nm": 49}, "permittivity_at_633_nm": {"ε1": 3.3, "ε2": 19}, "interband_ε2": {"0.5 eV": 49, "0.75 eV": 37, "1 eV": 56, "1.25 eV": 40, "1.5 eV": 27, "2 eV": 19, "3 eV": 14, "5 eV": 8.5}, "colour_CIELAB": {"L*": 77, "a*": -2, "b*": 3, "C*": 4}, "sunlight_absorbed_by_an_opaque_piece_percent": 43, "daylight_through_a_10_nm_film_percent": 23, "width_of_hyperbolic_range_eV": null, "absorption_of_a_small_sphere_in_water_um2_per_um3": {"400 to 700 nm": 15, "700 to 1350 nm": 4.9}, "mean_interband_ε2_from_800_to_2500_nm": 42}, "structure": {"cell": {"a": 3.998}, "sites": [["Mn", "3c", 0, 0.5, 0.5], ["Ge", "1a", 0, 0, 0], ["C", "1b", 0.5, 0.5, 0.5]], "relaxed_in": "r²SCAN", "starting_structure": "a calculated one from the Materials Project"}, "ground_state": {"method": "r²SCAN", "program": "dft", "energy_above_hull_meV_per_atom": 53, "magnetic_order": "antiferromagnetic"}, "notes_on_the_results": {"notes": ["The free electrons' plasma energy is 2.80 eV (3.0 at 45° from b, 3.0 at 35° from a and 2.3 at 55° from c). The plasmon is given for light polarised in the direction in which the crystal conducts best. That polarisation's ε₁ first rises through zero at 0.39 eV, but with an ε₂ of 53 that is too damped to count as a plasmon. The lowest zero that is sharp, or has little loss, is the plasmon at 16.73 eV.", "Up to 8 eV, the mean ε₂ of the transitions between bands has local peaks of 56 at 1.0 eV and 12 at 4.4 eV. For light polarised in the direction in which the crystal conducts best, the ε₂ of the transitions between bands is already over 1 at 0.3 eV, the lowest energy that is looked at, so no onset is given. A clear window, in which it stays under 1 just above the plasmon, is looked for only where the plasmon lies under 5 eV.", "At 633 nm, depending on the polarisation, the reflectance runs from 49 to 52%, a contrast of 3 points.", "Between 0.5 and 5 eV, a small sphere of it in water absorbs with its most prominent peak at 3.68 eV, where its cross-section for each volume is 38 μm² per μm³ and ε is −1.0 + 8.3i for the polarisation that absorbs most. By 5 eV that cross-section has risen further, to 56. The sphere's plasmon needs ε₁ near −3.5 and a small ε₂.", "From 2.57 eV to 3.14 eV, ε₁ is negative for one polarisation and positive for another, and that is the widest of several such stretches. But to count as hyperbolic it has to be larger in size than ε₂ in both, and no such range is 0.05 eV wide. Within that stretch it comes nearest at 3.02 eV, where ε is −1.1 + 15i at 35° from b and 0.91 + 12i at 55° from b.", "The order of its spins splits polarisations that the structure makes alike, so its contrast between polarisations and any hyperbolic range may owe something to that order, and aren't given as values.", "The remaining notes are on the crystal's structure and ground state.", "The crystal lies 53 meV per atom above another structure of this formula, one built by analogy with a form of V₃GeC, in space group Cmcm.", "In its magnetic order, a distortion strains the crystal by up to 2.9%, which is averaged out in the structure that is given."]}, "run_times": {"this_property": ["r²SCAN single point with independent-particle optics (10 atoms, 9×9×9 k-mesh, 71 empty bands, spin-polarised): 15 min on 16 vCPUs (AMD EPYC)."]}}